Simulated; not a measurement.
{"formula": "CaGa2O4", "space_group": "Pna2_1", "property": "point defect", "of": {"defect": "Ca vacancy", "site": ["Ca", "4a", 0.1796, 0.4933, 0.0482]}, "method": {"name": "r²SCAN supercell at one k-point, searched from several starting structures in PBEsol, corrected for its size, and set against HSE06's band edges", "program": "VASP 6.6.1, with our DFT code for the band edges and the permittivity, and pydefect 0.10.1 for the correction", "known_error": "This sort of defect wasn't checked systematically, but donors' levels deeper than 0.1 eV were 0.4 eV from measured ones on average, and anion vacancies' 0.6 eV; formation energies were 0.5 eV off for Schottky and Frenkel pairs, nearly all in halides, and a like calculation of neutral oxygen vacancies was 0.8 eV off."}, "notes": ["Only the nearest neighbours are listed, so longer bonds may be left out.", "The remaining notes are on the crystal's structure and ground state.", "The gap in r²SCAN is typically 20 to 30% too narrow, by our tests."], "caution": "Some of these results are doubtful; see the notes after them.", "values": {"stable_charges": null, "transition_levels": null, "formation_energy_with_fermi_level_at_valence_band_top_eV": null, "formation_energy_with_fermi_level_in_mid_gap_eV": null}, "structure": {"cell": {"a": 10.329, "b": 7.727, "c": 9.133}, "sites": [["Ca", "4a", 0.1144, 0.0027, 0], ["Ca", "4a", 0.1796, 0.4933, 0.0482], ["Ga", "4a", 0.094, 0.6853, 0.6717], ["Ga", "4a", 0.1166, 0.2838, 0.6729], ["Ga", "4a", 0.129, 0.6917, 0.3448], ["Ga", "4a", 0.1517, 0.2399, 0.3458], ["O", "4a", 0.0314, 0.4764, 0.6081], ["O", "4a", 0.0423, 0.2404, 0.8529], ["O", "4a", 0.047, 0.1729, 0.1944], ["O", "4a", 0.0921, 0.1338, 0.5157], ["O", "4a", 0.1798, 0.6578, 0.8443], ["O", "4a", 0.1974, 0.4706, 0.3193], ["O", "4a", 0.2058, 0.7455, 0.5223], ["O", "4a", 0.2037, 0.7946, 0.1789]], "relaxed_in": "r²SCAN", "starting_structure": "a measured one from the Crystallography Open Database"}, "ground_state": {"method": "r²SCAN", "program": "our DFT code", "energy_above_hull_meV_per_atom": 0, "magnetic_order": "none"}, "notes_on_the_results": {"notes": ["Charges from +4 to −2 were calculated, in a supercell of 112 atoms whose images lie 12.0 Å apart. There, at one mean-value k-point, away from Γ, VASP relaxed 68 defect structures with PBEsol, and then, with r²SCAN, the best at each charge that the defect held. A relaxation stops, often at its first step in the second functional, once it is predicted to gain under 4 meV more in the first or 8 meV in the second, and that gain is counted. One that runs out of steps may have up to 50 meV left. The size correction (after Kumagai and Oba) uses a static permittivity of 10.7 to 12.6 by axis. Of two sites it is on the one that is lowest at a charge of −2, by 0.25 eV in PBEsol. Its other charges were started only there, and on another site its levels may differ.", "The band edges are HSE06's, by our DFT code, 4.9 eV apart. Aligned by the mean electrostatic potential, HSE06's valence-band top lies 0.78 eV below r²SCAN's, and its conduction-band bottom 0.34 eV above r²SCAN's, whose gap is 3.75 eV with the supercell's settings. Unless it is said below, a deep level stays put while those edges move, so its depth changes by that edge's shift.", "The defect's levels aren't settled, since at a charge of +4 the whole cell rearranged. Started from the same rearrangement, the perfect supercell gains nothing that matters in PBEsol, so the rearrangement is the defect's own, and reaches too far for this cell.", "The study goes on without counting those runs of the defect, so none of the numbers below is settled. As the Fermi level rises through the gap, the defect's charge goes from +3 to +2, then 0, then −1, then −2. (+3/+2) lies 0.34 eV above the valence-band top and 4.53 eV below the conduction-band bottom. (+2/0) lies 1.07 eV above the valence-band top and 3.80 eV below the conduction-band bottom. It takes more than one electron at once (negative U), and there the charge +1 lies 0.17 eV higher. (0/−1) isn't settled: it comes out 1.54 eV above the valence-band top and 3.33 eV below the conduction-band bottom, but would move towards the trapped hole's level by as much as that one is too deep. The crossing (0/−2) doesn't depend on that, and lies 1.81 eV above the valence-band top. (−1/−2) lies 2.08 eV above the valence-band top and 2.79 eV below the conduction-band bottom: its hole traps itself on a pair of O that were 2.64 Å apart. That comes from the closed shell's own orbital, counted from the band edge, which avoids the self-interaction that spreads such a carrier. This level moves with that edge, so HSE06's shift is no part of its depth.", "At a charge of −2, its 6 nearest O (at first 2.26 to 2.63 Å away) move by up to 0.3 Å outwards and 0.1 Å inwards. At a charge of 0, one O atom nearby moves 1.2 Å, and then has 1 O at 1.49 Å, while one other O atom moves 0.7 Å. At a charge of +2, one O atom nearby moves 2.7 Å, into the empty site, and then has 2 O at 1.38 to 1.57 Å. At a charge of +3, with one unpaired electron and 92% of the atoms' spin on two O, one O atom nearby moves 1.2 Å away from the site, and then has 1 O at 1.50 Å, while 4 other O atoms move 0.8 to 1.2 Å, and 4 atoms have between them formed 2 O–O bonds of 1.36 to 1.50 Å. At a charge of −1 the defect has the trapped hole. It is shared by two O, which close from 2.64 to 2.32 Å and hold 50% and 36% of its orbital.", "Formation energy, not settled: 3.23 eV with the Fermi level in mid-gap (2.01 eV at the valence-band top and −1.64 eV at the conduction-band bottom), under the conditions of growth that favour the defect most, with a chemical potential, counted from the element at 0 K, of −5.66 eV for Ca, in equilibrium with O₂ gas at 1000 K and 1 bar and solid CaGa₄O₇ from the Materials Project. Under the conditions that favour it least, it costs 2.41 eV more. Where the energy is below zero, the defect would form until it had moved the Fermi level.", "At a charge of −1 the defect can capture an electron from the conduction-band bottom, which frees 2.79 eV. Its luminescence isn't settled, since its levels aren't, so these numbers are only for information. The atoms then move, by 3.7 amu^½ Å in mass-weighted distance, and give 1.28 eV to phonons, so the emission peaks at 1.51 eV. Of that relaxation, 0.35 eV is the correction for the cell's size, mostly for the ions' polarisation beyond it. The motion and its forces are only those within the cell. By the forces that set off that motion, the phonons' mean energy is 59 meV, and so the Huang–Rhys factor is 22. That makes the band 0.65 eV wide at half its height in the cold, and 0.72 eV at 300 K. The two states' parabolas cross 0.45 eV up, which is the classical barrier to capture without light. Any error in HSE06's gap passes into these energies.", "At a charge of +4 and +2 at least one starting structure didn't settle, or rearranged the whole cell, and is left out. At a charge of 0 or above, the vacancy's holes can bond the anions around it in many ways. So further starting structures brought those anions together, or moved one towards the empty site. The most promising new structures, if any, were also relaxed in r²SCAN, and count where it finds them clearly lower. A still lower one isn't ruled out.", "These further numbers aren't settled. A state at a charge of +4 isn't counted, since this method can't put a further, loosely held hole on the same footing as the trapped first one. A state at a charge of +4 isn't counted, since the whole cell rearranged. If they are counted, then by r²SCAN's own states, at +4, +3, +2, +1, 0, −1 and −2, without the trapped one, (+4/+2) lies 0.48 eV above the valence-band top, and the uncounted state at a charge of +4 misses being stable by 0.61 eV."]}, "run_times": {"this_property": ["Our DFT code, r²SCAN single point (56 atoms, 3×3×3 k-mesh): 32 s on 4 vCPUs (AMD EPYC 9R05).", "Our DFT code, HSE06 single point (56 atoms, 8 k-points): 94 s on 32 vCPUs (AMD EPYC).", "Our DFT code, r²SCAN single point with band energies (56 atoms, 36 k-points, bands at 4 k-points): 30 s on 16 vCPUs (Intel Xeon).", "Our DFT code, r²SCAN DFPT Γ-point phonons, permittivity and Born charges with their ground state (56 atoms, 3×3×3 k-mesh, further k-points of its own for the field's response): 15 min on 16 vCPUs (Intel Xeon).", "pydefect, finite-size charge corrections, 71 runs: 2 to 8 s each on 4 vCPUs, summing to 3.6 min.", "Its runs, timed or not, include those on the perfect crystal, and any on an element, but not those behind its hull of competing phases."]}}